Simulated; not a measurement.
{"formula": "Ti2Pt2InBi", "space_group": "I-42d", "property": "orbital make-up of the electronic states", "method": {"name": "r²SCAN, with Löwdin's projections of the states", "program": "our DFT code", "known_error": "In our tests on 61 crystals, our DFT code and VASP agreed within 0.05 eV on a centre and 1 point on a share nine times in ten, but another choice of orbitals often changes a share by 10 to 60% of itself, and typically moves a centre by 0.1 eV, or by 0.3 for an early metal's d and 0.7 for a metal's p."}, "notes": ["Our DFT code projects the states on free atoms' orbitals, made orthogonal by Löwdin's method, and our own script averages over energy, so counts and shares are approximate.", "A shell's centre is the mean energy of the middle 80% of its filled states, over all its element's atoms, and its marks are the means around their 10% and 90% points. Its count includes its share of the bonds, so a formally empty shell has one too.", "Energies are from the valence-band top, and states are counted down to −12 eV, or −17 for Ti 3d, In 5s, In 5p, Bi 6s and Bi 6p. A shell may have gaps between its marks, so its centre is a mean and needn't be a level. Weight in a distant band can pull a mark far out, and the centre too.", "The shares of the highest filled and the lowest empty state are means over any states that are degenerate with them. Those within 0.3 eV can differ, since a flatter band nearby can outweigh that state.", "The rest of the states lies in shells that aren't named, such as most elements' outer s, or in no orbital, as between the atoms. Most metals' empty p shells aren't projected on, so their neighbours' counts and shares take in part of that weight.", "These states are calculated without spin–orbit coupling, which would split Bi 6p, In 5p and Pt 5d.", "The remaining notes are on the crystal's structure and ground state.", "In an intermetallic compound, boride, carbide or silicide of a transition metal, the gap in r²SCAN can be too wide as well as too narrow."], "values": {"filled_shells": {"Ti 3d": {"electrons_per_atom": 2.8, "centre_eV": -1.64, "lower_mark_eV": -4.7, "upper_mark_eV": -0.2}, "Pt 5d": {"electrons_per_atom": 8.9, "centre_eV": -3.86, "lower_mark_eV": -5.1, "upper_mark_eV": -2.7}, "In 5s": {"electrons_per_atom": 1.3, "centre_eV": -5.89, "lower_mark_eV": -7.6, "upper_mark_eV": -2.0}, "In 5p": {"electrons_per_atom": 2.5, "centre_eV": -2.44, "lower_mark_eV": -5.5, "upper_mark_eV": -0.4}, "Bi 6s": {"electrons_per_atom": 1.7, "centre_eV": -11.6, "lower_mark_eV": -12.2, "upper_mark_eV": -5.8}, "Bi 6p": {"electrons_per_atom": 3.6, "centre_eV": -3.49, "lower_mark_eV": -5.8, "upper_mark_eV": -0.8}}, "shares_within_0.3_eV_of_the_valence_band_top_percent": {"Ti 3d": 73, "In 5p": 14, "Pt 5d": 4, "Bi 6p": 3, "the rest": 6}, "shares_within_0.3_eV_of_the_conduction_band_bottom_percent": {"Ti 3d": 81, "Pt 5d": 8, "In 5p": 4, "Bi 6p": 3, "Bi 6s": 1, "the rest": 2}, "shares_of_the_highest_filled_state_percent": {"Ti 3d": 88, "In 5p": 4, "Pt 5d": 1, "Bi 6p": 1, "the rest": 6}, "shares_of_the_lowest_empty_state_percent": {"Ti 3d": 97, "the rest": 2}}, "structure": {"cell": {"a": 6.258, "c": 12.563}, "sites": [["Ti", "8c", 0, 0, 0.2436], ["Pt", "8d", 0.2442, 0.25, 0.125], ["In", "4a", 0, 0, 0], ["Bi", "4b", 0, 0, 0.5]], "relaxed_in": "r²SCAN", "starting_structure": "a calculated one from the Open Quantum Materials Database"}, "ground_state": {"method": "r²SCAN", "program": "our DFT code", "energy_above_hull_meV_per_atom": 0, "magnetic_order": "none"}, "run_times": {"this_property": ["Our DFT code, r²SCAN single point with density of states (12 atoms, 5×5×5 k-mesh, 10×10×10 k-mesh for the density of states): 36 s on 16 vCPUs (AMD EPYC)."]}}